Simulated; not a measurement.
{"guest": "Mg", "face": "ZrSi₂(021)", "about": "Mg in place of Zr, from the face inwards. That bears on whether it gathers at the face of a growing film of ZrSi2, or is buried in it. The face was cut from the crystal with a = 3.70, b = 14.79, c = 3.67 Å, with Si outermost.", "method": "Plane-wave PAW DFT in VASP 6.6.1, with its usual datasets at 450 eV. rev-vdW-DF2 made the structures, from the proposals of the learned potential PET-MAD. RPBE, BEEF-vdW and r²SCAN+rVV10 are single points on those, with all lengths scaled to each one's own lattice. The face is an ideal one, in a small cell with no other defect, and energies are electronic unless they say otherwise. The slab is Zr16Si32, 12.2 Å thick with its lowest 16 atoms held, in a cell of 0.61 nm² by 25.7 Å. Its k-mesh is 3×3 for structures and 4×5 shifted for energies, which are extrapolated from a Gaussian smearing of 0.2 eV, and have a dipole correction. The slab's runs have no spin, and each state was tested for a magnet from one start in rev-vdW-DF2. Against rev-vdW-DF2's, lengths are +0.7% in RPBE, +0.0% in BEEF-vdW, -0.2% in r²SCAN+rVV10. The guest is counted from solid Mg, and the atom that it replaces from solid Zr, which needn't be in equilibrium with this compound.", "search": "One Zr atom was replaced in each of 3 of its planes. At each site, PET-MAD relaxed 32 starts up to 1.5 Å off the site, and DFT the lowest one or two that stayed within 2.4 Å of it and left the other atoms on theirs. Any structure in which whole planes of the film had slid was set aside, even if lower, since these values are for the unfaulted film. The guest may be lower between the atoms, on top of the face, or where a neighbour has filled the site, none of which is sought here, and nor is any barrier.", "known_errors": ["Our check against measurements, mostly quoted ones, had only lone atoms in pure metals, with no halogen and only two on a lattice site. It added the interstitials' zero-point energies. For the deepest H's energy against the enthalpy of solution in the bulk, in 14 cases (H), rev-vdW-DF2 was off by a mean 0.11 eV (24% of their mean size), and by 21% in the changes between them, which met our mark. The first figure is 42% in RPBE, 52% in BEEF-vdW and 23% in r²SCAN+rVV10. For the face's state against the deepest, beside the enthalpy of segregation, in 15 cases (C, S, Si and H), rev-vdW-DF2 was off by a mean 0.29 eV (23% of their mean size), and by 56% in the changes between them, which missed our mark. The first figure is 25% in RPBE, 25% in BEEF-vdW and 30% in r²SCAN+rVV10. Those on a lattice site were off by 0.70 eV (50%) and 0.75 eV (79%), against measurements that we had marked beforehand as weak.", "In random samples, the differences between a case's states and tops moved by a mean 0.01 eV (1% of their mean size) and at most 0.10 eV, in 174 cases, with two more k-points each way in rev-vdW-DF2. Lone atoms' formation energies then moved by a mean 0.01 eV (1% of their mean size) and at most 0.14 eV, in 171 cases. The Bader charges' grid wasn't tested.", "Our DFT code, a second code with its own datasets, differed on the energies between states and tops by a mean 0.02 eV (1% of their mean size) and at most 0.14 eV, in 122 cases, and in r²SCAN+rVV10 by a mean 0.02 eV (1% of their mean size) and at most 0.15 eV, in 122 cases. It didn't repeat the formation energies.", "On lattice sites, a larger slab moved those differences in rev-vdW-DF2 by a mean 0.11 eV (13% of their mean size) and at most 0.53 eV, in 18 cases, and the formation energies by a mean 0.09 eV (5% of their mean size) and at most 0.59 eV, in 20 cases.", "Between the atoms, a larger slab moved those differences in rev-vdW-DF2 by a mean 0.08 eV (4% of their mean size) and at most 0.37 eV, in 9 cases, and the formation energies by a mean 0.05 eV (4% of their mean size) and at most 0.20 eV, in 9 cases.", "With three times the starts, on the same potential, 1 of 119 states and 1 of 15 tops were new or over 0.05 eV lower."], "sites": [{"site_under_the_outermost_atoms_Å": 1.1, "the_guest_lies": "in the site", "formation_energy_eV": {"rev-vdW-DF2": 2.1, "RPBE": 2.16, "BEEF-vdW": 2.18, "r²SCAN+rVV10": 2.34, "range": "0.24 eV, 11% of their mean size", "signs": "agree"}, "energy_over_that_at_4.6_Å_eV": {"rev-vdW-DF2": -0.93, "RPBE": -0.82, "BEEF-vdW": -0.9, "r²SCAN+rVV10": -0.88, "range": "0.11 eV, 12% of their mean size", "signs": "agree"}, "in_rev-vdW-DF2": {"move_off_the_site_Å": 0.51, "height_over_the_clean_face's_outermost_atoms_Å": -0.59, "nearest_neighbours_Å": {"Si": [2.63, 2.73, 2.74, 2.93, 2.95, 2.97, 2.98, 3.2]}, "bader_charge_e": 1.49, "largest_move_of_a_film_atom_Å": 0.1, "it_and_its_neighbours_Å": "Mg 0.00 0.00 -0.59; Si -2.56 -0.58 -0.44; Si 1.45 2.22 0.02; Si 2.28 -1.39 0.03; Si 1.94 -1.38 -2.29; Si 1.17 2.09 -2.30; Si -1.43 -2.21 -1.96; Si -2.25 1.40 -1.96; Si -0.99 -0.21 -3.62"}}, {"site_under_the_outermost_atoms_Å": 4.3, "the_guest_lies": "in the site", "formation_energy_eV": {"rev-vdW-DF2": 3.14, "RPBE": 3.09, "BEEF-vdW": 3.19, "r²SCAN+rVV10": 3.33, "range": "0.24 eV, 8% of their mean size", "signs": "agree"}, "energy_over_that_at_4.6_Å_eV": {"rev-vdW-DF2": 0.11, "RPBE": 0.1, "BEEF-vdW": 0.1, "r²SCAN+rVV10": 0.11, "range": "0.01 eV, 10% of their mean size", "signs": "agree"}, "in_rev-vdW-DF2": {"move_off_the_site_Å": 0.06, "height_over_the_clean_face's_outermost_atoms_Å": -4.31, "nearest_neighbours_Å": {"Si": [2.72, 2.72, 2.73, 2.73, 2.79, 2.83, 2.83, 2.84, 3.07, 3.08]}, "bader_charge_e": 1.56, "largest_move_of_a_film_atom_Å": 0.03, "it_and_its_neighbours_Å": "Mg 0.00 0.00 -4.31; Si -0.40 1.81 -2.32; Si 0.39 -1.81 -2.32; Si 1.92 -1.46 -5.59; Si 1.13 2.13 -5.59; Si -2.64 -0.60 -3.64; Si -1.03 -0.23 -6.94; Si -2.26 1.41 -5.29; Si -1.43 -2.24 -5.29; Si 2.56 -1.32 -3.24; Si 1.77 2.29 -3.23"}}, {"site_under_the_outermost_atoms_Å": 4.6, "the_guest_lies": "in the site", "formation_energy_eV": {"rev-vdW-DF2": 3.03, "RPBE": 2.98, "BEEF-vdW": 3.09, "r²SCAN+rVV10": 3.22, "range": "0.24 eV, 8% of their mean size", "signs": "agree"}, "in_rev-vdW-DF2": {"move_off_the_site_Å": 0.07, "height_over_the_clean_face's_outermost_atoms_Å": -4.57, "nearest_neighbours_Å": {"Si": [2.72, 2.72, 2.74, 2.75, 2.78, 2.8, 2.81, 2.91, 2.97, 2.98]}, "bader_charge_e": 1.56, "largest_move_of_a_film_atom_Å": 0.09, "it_and_its_neighbours_Å": "Mg 0.00 0.00 -4.57; Si -1.06 -2.13 -3.24; Si -1.86 1.48 -3.24; Si 0.47 -1.78 -6.60; Si -0.33 1.81 -6.61; Si 2.62 0.59 -5.29; Si 1.42 2.23 -3.65; Si 2.25 -1.42 -3.66; Si 0.98 0.22 -1.83; Si -2.45 1.34 -5.60; Si -1.65 -2.26 -5.59"}}], "run_times": ["rev-vdW-DF2 single points on a crystal at several volumes in VASP, 3 runs (2 to 6 atoms): 289 to 877 s each on 16 vCPUs (AMD EPYC, Intel Xeon).", "RPBE single points on a crystal at several volumes in VASP, 3 runs (2 to 6 atoms): 32 to 248 s each on 16 vCPUs (AMD EPYC, Intel Xeon).", "BEEF-vdW single points on a crystal at several volumes in VASP, 3 runs (2 to 6 atoms): 356 to 932 s each on 16 vCPUs (AMD EPYC, Intel Xeon).", "r²SCAN+rVV10 single points on a crystal at several volumes in VASP, 3 runs (2 to 6 atoms): 168 to 2,069 s each on 16 vCPUs (AMD EPYC).", "a search with the learned potential PET-MAD, 4 runs (48 atoms): 29 to 95 s each on 16 vCPUs (AMD EPYC).", "rev-vdW-DF2 relaxation of a slab in VASP, with the learned potential PET-MAD choosing the steps, 5 runs (48 atoms): 295 to 615 s each on 16 vCPUs (AMD EPYC, Intel Xeon).", "rev-vdW-DF2 single point on a slab in VASP, with Bader's charges by critic2, 8 runs (48 atoms): 431 to 1,100 s each on 16 vCPUs (AMD EPYC, Intel Xeon).", "RPBE, BEEF-vdW and r²SCAN+rVV10 single points on a slab in VASP, 4 runs (48 atoms): 1,363 to 2,558 s each on 16 vCPUs (AMD EPYC, Intel Xeon).", "rev-vdW-DF2 test for spin in VASP, 4 runs (48 atoms): 857 to 1,153 s each on 16 vCPUs (AMD EPYC, Intel Xeon)."]}